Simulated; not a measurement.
{"formula": "Sc5Re24", "space_group": "I-43m", "property": "orbital make-up of the electronic states", "method": {"name": "r²SCAN, with Löwdin's projections of the states", "program": "our DFT code", "known_error": "In our tests on 61 crystals, our DFT code and VASP agreed within 0.05 eV on a centre and 1 point on a share nine times in ten, but another choice of orbitals often changes a share by 10 to 60% of itself, and typically moves a centre by 0.1 eV, or by 0.3 for an early metal's d and 0.7 for a metal's p."}, "notes": ["Our DFT code projects the states on free atoms' orbitals, made orthogonal by Löwdin's method, and our own script averages over energy, so counts and shares are approximate.", "A shell's centre is the mean energy of the middle 80% of its filled states, over all its element's atoms, and its marks are the means around their 10% and 90% points. Its count includes its share of the bonds, so a formally empty shell has one too.", "Energies are from the Fermi level, and states are counted down to −12 eV, or −17 for Sc 3d. A shell may have gaps between its marks, so its centre is a mean and needn't be a level. Weight in a distant band can pull a mark far out, and the centre too.", "Densities of states are of both spins, and are converged to about 5%, except beside narrow peaks and in dips. Those at the Fermi level are averaged over about 0.1 eV, so beside a steep edge they take in its tail.", "The rest of the states lies in shells that aren't named, such as most elements' outer s, or in no orbital, as between the atoms. Most metals' empty p shells aren't projected on, so their neighbours' counts and shares take in part of that weight.", "The d shell of Sc is wide enough to take in part of the neighbours' states, so its weight in the filled states and at the Fermi level can be too high.", "These states are calculated without spin–orbit coupling, which would split Re 5d."], "values": {"filled_shells": {"Sc 3d": {"electrons_per_atom": 1.9, "centre_eV": -2.33, "lower_mark_eV": -5.4, "upper_mark_eV": -0.5}, "Re 5d": {"electrons_per_atom": 5.9, "centre_eV": -3.18, "lower_mark_eV": -5.5, "upper_mark_eV": -0.9}}, "states_at_the_fermi_level_per_eV_per_atom": 0.46, "mean_states_per_eV_per_atom_in_ranges_from_the_fermi_level": {"−1.5 to 0 eV": 0.78, "−0.3 to 0 eV": 0.62, "0 to 0.3 eV": 0.53, "0 to 1.5 eV": 0.7}, "shares_at_the_fermi_level_percent": {"Re 5d": 78, "Sc 3d": 10, "the rest": 12}, "states_at_the_fermi_level_per_eV_per_atom_of_its_element": {"Sc 3d": 0.26, "Re 5d": 0.43}}, "structure": {"cell": {"a": 9.693}, "sites": [["Sc", "2a", 0, 0, 0], ["Sc", "8c", 0.1837, 0.1837, 0.1837], ["Re", "24g", 0.0927, 0.0927, 0.715], ["Re", "24g", 0.1398, 0.1398, 0.4631]], "relaxed_in": "r²SCAN", "starting_structure": "a measured one from the Crystallography Open Database"}, "ground_state": {"method": "r²SCAN", "program": "our DFT code", "energy_above_hull_meV_per_atom": 0, "magnetic_order": "none"}, "notes_on_the_results": {"notes": ["Within 1.5 eV of the Fermi level the density of states, per eV and atom and averaged over about 0.1 eV, is highest (1.22) at the lower end of that range. Within 1.5 eV of the Fermi level it is lowest (0.39) at +0.10 eV."]}, "run_times": {"this_property": ["Our DFT code, r²SCAN single point with density of states (29 atoms, 5×5×5 k-mesh, 10×10×10 k-mesh for the density of states): 91 s on 16 vCPUs (AMD EPYC)."]}}